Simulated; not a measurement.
{"step": "RhF6* + AlCl3* → RhF5* + AlCl3F*", "face": "RhAl(110)", "about": "Part of a network of reactions for the thermal atomic layer deposition of RhAl on itself. The slab was cut from the crystal at rev-vdW-DF2's lattice (a = 2.990 Å), and is 6.4 Å thick, with its lowest 50% of atoms held and Al and Rh outermost. In rev-vdW-DF2 it had the lowest surface energy of 8 endings of 5 low-index faces that aren't polar, each in its smallest cell, at chemical potentials midway between those of the film's equilibria with its two neighbouring solids. In rev-vdW-DF2's tests of this slab with Cl, CO and an adatom, a finer k-mesh than the energies' moved an energy of adsorption by up to 0.04 eV (2.3%), a wider cell (where the site was the same) by 0.009 eV (0.5%), and more held layers by 0.06 eV (3.7%), where the percentages are of those energies' mean size.", "method": "Plane-wave PAW DFT in our DFT code. rev-vdW-DF2 made the structures and vibrations, from starts that learned potentials proposed, and r²SCAN+rVV10, optB88-vdW and RPBE are single points on those structures. optB88-vdW is close kin to rev-vdW-DF2, so their agreement shows little, and RPBE has no dispersion, so it binds large fragments too weakly. A star marks what is adsorbed. Each fragment is alone in its cell on a clean face, where a film that grows is crowded and rough. Energies are electronic, with no zero-point energy unless they say so. The slab is Al56Rh56, with its lowest 56 atoms held, in a cell of 1.77 nm² by 22.5 Å, with a dipole correction. Its k-mesh is 2×2 shifted for structures and 2×2 shifted for energies, which are extrapolated from a Gaussian smearing of 0.2 eV. Each energy had a search for lower electronic states. rev-vdW-DF2's also tested for a magnet, and the other methods have spin only where it found one. Wavenumbers are with the slab held still, so by the reduced mass the stretch of a bond to one of its atoms is too low, by up to about half where that atom is much the lighter. Reactants and products are each at their lowest found, and apart, from runs that aren't among those timed here. For a metal complex that any cycle doses, a whole silane, H2, O2, O3 and N2O, that is only among the forms in which it lands from the gas. Atoms count as bonded within 1.22 times the sum of their covalent radii plus 0.1 Å, and hollows of different stacking aren't told apart.", "search": "The learned potential PET-MAD began 36 scans and 80 guesses with the bonds half made, and refined the lowest, which it also tried at 24 other places. Another learned potential climbed from 32 copies of the lowest tops. DFT tried 2 of the lowest paths, and a lower one may exist. Moves between sites and conformers are taken to be faster than the step. One calculator jumped between all these structures, which is the likely cause of any warning on its trajectory's energy.", "known_errors": ["Against 15 barriers of small molecules on Ru, Rh, Ir and NiAl, derived from measurements (three are those of functionals that match molecular beams, one of them RPBE), the mean absolute error was 0.41 eV (46% of the mean size) in rev-vdW-DF2, 0.50 (55%) in r²SCAN+rVV10, 0.35 (39%) in optB88-vdW and 0.16 (18%) in RPBE. On average rev-vdW-DF2 put the 7 from the gas 0.56 eV (77%) too low, the 5 splittings on the surface 0.29 eV (31%) too low and the 3 recombinations 0.28 eV (22%) too high. In rev-vdW-DF2, 29 differences between them of over 0.2 eV (0.87 on average) were 58% off, and 86% had the right sign. So rev-vdW-DF2 missed our pass mark (0.2 eV and 25%, with differences under 50% off and 85% right in sign). RPBE met it. Trends between faces are barely tested. No measured case had a halogen, a precursor or a large ligand, or was on Mo or a silicide.", "In all 26 whole reactions that were checked against tabulated enthalpies (of metal halides, carbonyls and RuO₄), all four methods put the way from the gaseous precursor to the film too far uphill, by a mean 1.6 to 1.9 eV a molecule (47% to 57% of the mean size). Their spread doesn't show this error, and how it's shared among the steps is unknown.", "A random 162 steps were searched again on PET-MAD alone, about three times as hard and from another seed. In rev-vdW-DF2 its top was over 0.1 eV lower (about 14% of a typical barrier) in 24, and that much higher in 11. Only 10 of the lower ones were converged saddles that lead to the products, and those were at most 0.5 eV lower.", "As a test of the program alone, VASP made r²SCAN+rVV10 single points on the same structures for 1099 steps of smaller fragments without spin. Its barriers differed from our DFT code's by a mean 0.004 eV (0.6% of their mean size), and by at most 0.03."], "outcome": "On the lowest proposed path DFT couldn't converge this step's saddle, so the barrier is only an estimate, which may be too high or too low. The top is no stationary point: DFT relaxed it with its reacting coordinates held where PET-MAD's path was highest, and with springs on any other bond within the adsorbate that was about to part. ", "reaction_energy_eV": {"rev-vdW-DF2": -3.8, "r²SCAN+rVV10": -4.11, "optB88-vdW": -3.98, "RPBE": -3.69, "range": "0.42 eV, 11% of their mean size (0.31 eV without RPBE)", "signs": "agree"}, "in_rev-vdW-DF2": {"apart": {"RhF6*": "Rh to 1 Al; F to 1 Al (×3)", "AlCl3*": "Al to 1 Al and 1 Rh; Cl to 1 Rh; Cl to 1 Al", "AlCl3F*": "Cl to 1 Rh (×2); F to 1 Al", "RhF5*": "Rh to 1 Rh; F to 1 Al (×4)"}, "at_the_top": {"bonds_to_the_slab_Å": {"Rh1–Rh(s)": [2.74], "F2–Al(s)": [1.8], "F3–Al(s)": [1.76], "F5–Al(s)": [1.76], "F6–Al(s)": [1.81], "Al8–Rh(s)": [2.42], "Al8–Al(s)": [2.9], "Cl9–Al(s)": [2.42], "Cl9–Rh(s)": [2.68], "Cl10–Rh(s)": [2.56]}, "own_bonds_Å": {"Rh1–F2": 2.14, "Rh1–F3": 2.27, "Rh1–F4": 1.89, "Rh1–F6": 2.15, "Rh1–F7": 1.88, "Al8–Cl9": 2.54, "Al8–Cl10": 2.24, "Al8–Cl11": 2.11}, "bader_charge_e": -2.82, "bader_charges_e": {"Rh1": 1.42, "F2": -0.79, "F3": -0.82, "F4": -0.48, "F5": -0.82, "F6": -0.79, "F7": -0.49, "Al8": 2.14, "Cl9": -0.72, "Cl10": -0.67, "Cl11": -0.79}, "work_function_eV": {"clean": 5.02, "with_it": 6.28}, "d_band_centre_of_the_bonded_atoms_when_clean_eV": -1.62, "moment_of_the_cell_μB": 0.26, "largest_move_of_a_slab_atom_Å": 0.45, "wavenumbers_cm-1": "59i 41 44 52 60 70 79 85 91 107 117 132 139 140 151 167 172 174 190 205 209 242 243 261 296 373 382 396 490 495 530 574 599"}}, "notes": ["RhF6* is taken as it lands from the gas, with no full bond from its Rh to the slab. A form with one may be much lower, and may be the one in which it lands on another face.", "Whatever has over nine atoms other than H is in a wider cell than the rest. Each energy is taken against its own cell's clean slab.", "In rev-vdW-DF2, r²SCAN+rVV10, optB88-vdW, RPBE the top lies below the reactants or the products, so the barrier is only the rise to the higher of those."], "run_times": ["a search for a fragment's poses with the learned potential PET-MAD (119 atoms): 1,878 s on 16 vCPUs (Intel Xeon).", "a search for a step's saddles with the learned potential PET-MAD (123 atoms): 1,728 s on 16 vCPUs (Intel Xeon).", "rev-vdW-DF2 search for a saddle and its ends in our DFT code, with the learned potential PET-MAD choosing the steps, 2 runs (123 atoms): 1,772 to 3,945 s each on 16 vCPUs (Intel Xeon).", "rev-vdW-DF2 relaxation of a slab in our DFT code (112 atoms): 67 s on 16 vCPUs (AMD EPYC).", "rev-vdW-DF2 single point on a slab in our DFT code, with a search for lower electronic states, 3 runs (112 to 123 atoms): 65 to 432 s each on 16 vCPUs (AMD EPYC, Intel Xeon).", "r²SCAN+rVV10 single point on a slab in our DFT code, with a search for lower electronic states, 2 runs (112 to 123 atoms): 456 to 552 s each on 16 vCPUs (AMD EPYC, Intel Xeon).", "optB88-vdW single point on a slab in our DFT code, with a search for lower electronic states, 2 runs (112 to 123 atoms): 33 to 287 s each on 16 vCPUs (AMD EPYC).", "RPBE single point on a slab in our DFT code, with a search for lower electronic states, 2 runs (112 to 123 atoms): 84 to 327 s each on 16 vCPUs (Intel Xeon).", "searches for saddles and their ends with a learned potential, and not DFT (123 atoms): 31 s on one shared H100.", "rev-vdW-DF2 force constants of an adsorbate by finite differences in our DFT code, 2 runs (123 atoms): 601 to 723 s each on 16 vCPUs (AMD EPYC)."]}